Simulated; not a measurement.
{"formula": "BaSr3O4", "space_group": "Cmmm", "property": "point defect", "of": {"defect": "interstitial O"}, "method": {"name": "r²SCAN supercell at one k-point, searched from several starting structures in PBEsol, corrected for its size, and set against HSE06's band edges", "program": "VASP 6.6.1, with our DFT code for the band edges and the permittivity, and pydefect 0.10.1 for the correction"}, "notes": ["Charges from 0 to −2 were calculated, in a supercell of 48 atoms whose images lie 9.8 Å apart. There, at one mean-value k-point, away from Γ, VASP relaxed nine defect structures with PBEsol, and then, with r²SCAN, the best at each charge that the defect held. A relaxation stops, often at its first step in the second functional, once it is predicted to gain under 4 meV more in the first or 8 meV in the second, and that gain is counted. One that runs out of steps may have up to 50 meV left. The size correction (after Kumagai and Oba) uses a static permittivity of 23 to 25 by axis.", "The remaining notes are on the crystal's structure and ground state.", "The gap in r²SCAN is typically 20 to 30% too narrow, by our tests."], "caution": "The crystal's structure or ground state is in some doubt; see the notes after the results.", "values": {"host_band_gap_eV": 4.17, "stable_charges": [0, -2], "further_charges_may_be_stable": true, "transition_levels": [{"charges": "0/-2", "above_valence_band_eV": 2.58, "below_conduction_band_eV": 1.59}], "formation_energy_with_fermi_level_at_valence_band_top_eV": {"0": 1.33, "-1": 4.12, "-2": 6.48}, "formation_energy_with_fermi_level_in_mid_gap_eV": 1.33, "growth_for_these_energies": {"favours_the_defect": "most", "chemical_potentials_from_elements_at_0_K_eV": {"O": -1.1}, "in_equilibrium_with": ["the phases into which the crystal would decompose, in its place", "O₂ gas at 1000 K and 1 bar"]}, "opposite_growth": {"chemical_potentials_from_elements_at_0_K_eV": {"O": -5.46}, "in_equilibrium_with": ["the phases into which the crystal would decompose, in its place", "solid BaO from the Materials Project", "solid Ba₂O from our own calculations"], "adds_to_formation_energy_eV": 4.36}, "capture_of_a_carrier": {"charge_before": -2, "captures": "hole", "zero_phonon_line_eV": 2.37, "relaxation_energy_eV": 1.24, "mean_phonon_energy_meV": 33, "huang_rhys_factor": 37.2, "classical_barrier_to_nonradiative_capture_eV": 0.25, "emission_peak_if_radiative_eV": 1.12, "emission_width_at_300_K_eV": 0.64}}, "structure": {"cell": {"a": 7.45, "b": 10.521, "c": 3.715}, "sites": [["Ba", "2a", 0, 0, 0], ["Sr", "2b", 0.5, 0, 0], ["Sr", "4f", 0.25, 0.25, 0.5], ["O", "4h", 0.261, 0, 0.5], ["O", "4i", 0, 0.255, 0]], "relaxed_in": "r²SCAN", "starting_structure": "a calculated one from the Alexandria database"}, "ground_state": {"method": "r²SCAN", "program": "our DFT code", "energy_above_hull_meV_per_atom": 26, "magnetic_order": "none"}, "notes_on_the_results": {"notes": ["Aligned by the mean electrostatic potential, HSE06's valence-band top lies 0.75 eV below r²SCAN's, and its conduction-band bottom 0.30 eV above r²SCAN's, whose gap is 3.12 eV with the supercell's settings. Unless it is said below, a deep level stays put while those edges move, so its depth changes by that edge's shift.", "The level (0/−2) takes more than one electron at once (negative U), and there the charge −1 lies 0.21 eV higher.", "At a charge of −2, it has 2 Sr at 2.21 Å and 2 Ba at 2.38 Å. At a charge of 0, it has 1 O at 1.47 Å, and one O atom has moved 0.7 Å away from it.", "These energies put the crystal 26 meV per atom above its competing phases of other formulas, which is within the functional's error, so it is taken as level with them, which narrows the chemical potentials' range or fixes them. From its element at 0 K, whatever else that would form, it costs 1.10 eV less.", "At a charge of −2 the defect can capture a hole from the valence-band top, which frees 2.37 eV. The atoms then move, by 4.3 amu^½ Å in mass-weighted distance, and give 1.24 eV to phonons, so the emission peaks at 1.12 eV. Of that relaxation, 0.55 eV is the correction for the cell's size, mostly for the ions' polarisation beyond it. The motion and its forces are only those within the cell. By the forces that set off that motion, the phonons' mean energy is 33 meV, and so the Huang–Rhys factor is 37. That makes the band 0.48 eV wide at half its height in the cold, and 0.64 eV at 300 K. The two states' parabolas cross 0.25 eV up, which is the classical barrier to capture without light. Any error in HSE06's gap passes into these energies. This capture is at the level (−1/−2), 2.37 eV above the valence-band top and 1.80 eV below the conduction-band bottom. That isn't among the levels above, since the state at a charge of −1 misses being stable by 0.21 eV where it comes nearest. In that state, with one unpaired electron and 56% of the atoms' spin on one O, it has 2 Sr at 2.24 Å, 2 O at 2.41 Å and 2 Ba at 2.65 Å. Stiff modes rule the phonons' mean energy, so the Huang–Rhys factor is a lower bound. The hole is taken from its band's edge, though by this method it first traps itself in this crystal, by 0.40 eV, which would lower the zero-phonon line by as much. In our tests in GaN, this method's emission peaks were 0.15 to 0.9 eV too low.", "No run was made at a positive charge, since the search stops where PBEsol shows no level of the defect's own for more holes, so such a state isn't ruled out.", "O₂ is taken as no richer than at 1000 K and 1 bar, and all else is at 0 K. With the Fermi level less than 0.93 eV below the conduction-band bottom its energy is below zero, so it would form until it had pushed the Fermi level back.", "Each charge's spin was chosen at a k-point that splits degenerate levels, and in PBEsol unless another came close there, so a higher one may be the true one. Only its likeliest places were calculated, so a lower one may have been missed. Only the nearest neighbours are listed, so longer bonds may be left out. HSE06 often makes so wide a gap too narrow, by a few tenths of an eV or, in the widest, by over 2 eV, so levels may lie further from one edge or both than is given, and one just inside the true gap may be missed. The edges' error also passes into the formation energies of charged states, and of those with a shallow or localised carrier.", "The remaining notes are on the crystal's structure and ground state.", "Learned potentials relaxed some other structures of this formula and put them higher, and DFT didn't calculate them, so one may still be lower."], "on_the_method": {"known_error": "This sort of defect wasn't checked systematically, but donors' levels deeper than 0.1 eV were 0.4 eV from measured ones on average, and anion vacancies' 0.6 eV; formation energies were 0.5 eV off for Schottky and Frenkel pairs, nearly all in halides, and a like calculation of neutral oxygen vacancies was 0.8 eV off."}}, "run_times": {"this_property": ["Our DFT code, r²SCAN single point (8 atoms, 54 k-points): 6 s on 4 vCPUs (AMD EPYC).", "Our DFT code, HSE06 single point with band energies (8 atoms, 45 k-points, bands at 3 k-points): 23 s on 16 vCPUs (AMD EPYC).", "Our DFT code, r²SCAN single point with band energies (8 atoms, 128 k-points, bands at 4 k-points): 5 s on 4 vCPUs (AMD EPYC).", "Our DFT code, r²SCAN DFPT Γ-point phonons, permittivity and Born charges with their ground state (8 atoms, 54 k-points, further k-points of its own for the field's response): 15 s on 16 vCPUs (AMD EPYC).", "pydefect, finite-size charge corrections, 8 runs: 2 to 3 s each on 4 vCPUs (AMD EPYC), summing to 17 s.", "Its runs, timed or not, include those on the perfect crystal, and any on an element, but not those behind its hull of competing phases."]}}